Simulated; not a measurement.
{"formula": "WMo5", "space_group": "Cmmm", "property": "orbital make-up of the electronic states", "method": {"name": "r²SCAN, with Löwdin's projections of the states", "program": "our DFT code", "known_error": "In our tests on 61 crystals, our DFT code and VASP agreed within 0.05 eV on a centre and 1 point on a share nine times in ten, but another choice of orbitals often changes a share by 10 to 60% of itself, and typically moves a centre by 0.1 eV, or by 0.3 for an early metal's d and 0.7 for a metal's p."}, "notes": ["Our DFT code projects the states on free atoms' orbitals, made orthogonal by Löwdin's method, and our own script averages over energy, so counts and shares are approximate.", "A shell's centre is the mean energy of the middle 80% of its filled states, over all its element's atoms, and its marks are the means around their 10% and 90% points. Its count includes its share of the bonds, so a formally empty shell has one too.", "Energies are from the Fermi level, and states are counted down to −17 eV. A shell may have gaps between its marks, so its centre is a mean and needn't be a level. Weight in a distant band can pull a mark far out, and the centre too.", "Densities of states are of both spins, and are converged to about 5%, except beside narrow peaks and in dips. Those at the Fermi level are averaged over about 0.1 eV, so beside a steep edge they take in its tail.", "The rest of the states lies in shells that aren't named, such as most elements' outer s, or in no orbital, as between the atoms. Most metals' empty p shells aren't projected on, so their neighbours' counts and shares take in part of that weight.", "These states are calculated without spin–orbit coupling, which would split W 5d."], "structure": {"cell": {"a": 3.153, "b": 13.379, "c": 4.461}, "sites": [["W", "2a", 0, 0, 0], ["Mo", "2c", 0.5, 0, 0.5], ["Mo", "4i", 0, 0.3333, 0], ["Mo", "4j", 0, 0.1668, 0.5]], "relaxed_in": "r²SCAN", "starting_structure": "a calculated one from the Alexandria database"}, "values": {"filled_shells": {"W 5d": {"electrons_per_atom": 4.8, "centre_eV": -3.1, "lower_mark_eV": -4.9, "upper_mark_eV": -1.2}, "Mo 4d": {"electrons_per_atom": 5.2, "centre_eV": -3.01, "lower_mark_eV": -4.9, "upper_mark_eV": -1.1}}, "states_at_the_fermi_level_per_eV_per_atom": 0.52, "mean_states_per_eV_per_atom_in_ranges_from_the_fermi_level": {"−1.5 to 0 eV": 0.54, "−0.3 to 0 eV": 0.48, "0 to 0.3 eV": 0.61, "0 to 1.5 eV": 0.91}, "shares_at_the_fermi_level_percent": {"Mo 4d": 75, "W 5d": 12, "the rest": 13}, "states_at_the_fermi_level_per_eV_per_atom_of_its_element": {"W 5d": 0.37, "Mo 4d": 0.47}}, "ground_state": {"method": "r²SCAN", "program": "our DFT code", "energy_above_hull_meV_per_atom": 5, "magnetic_order": "none"}, "notes_on_the_results": {"notes": ["Within 1.5 eV of the Fermi level the density of states, per eV and atom and averaged over about 0.1 eV, is highest (1.19) at +1.40 eV. Within 1.5 eV of the Fermi level it is lowest (0.43) at −0.60 eV."]}, "run_times": {"this_property": ["Our DFT code, r²SCAN single point with density of states (6 atoms, 1,152 k-points, 6,615-point k-mesh for the density of states): 43 s on 16 vCPUs (Intel Xeon)."]}}